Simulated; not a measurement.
{"formula": "K3NaMg2Pb2", "space_group": "Pm", "property": "plasma frequency and Fermi velocity", "method": {"name": "r²SCAN", "program": "The DFT code and BoltzTraP2 26.3.1", "known_error": "In our tests on 28 metals, its plasma frequencies missed the measured ones by 13% in the median and were mostly too high, most of all in the magnets Fe and FeSn, at 1.7 and 2.6 times the measured."}, "caution": "Some of these results are doubtful; see the notes after them.", "structure": {"cell": {"a": 6.948, "b": 6.396, "c": 6.987, "beta": 101.74}, "sites": [["K", "1a", 0, 0, 0], ["K", "1a", 0.3585, 0, 0.6695], ["K", "1b", 0.0767, 0.5, 0.3922], ["Na", "1b", 0.7023, 0.5, 0.7176], ["Mg", "2c", 0.5473, 0.25, 0.2043], ["Pb", "1a", 0.8104, 0, 0.4734], ["Pb", "1b", 0.2944, 0.5, 0.9268]], "relaxed_in": "r²SCAN", "starting_structure": "a calculated one from the Open Quantum Materials Database"}, "values": {"plasma_frequency_eV": null, "rms_fermi_velocity_1e5_m_per_s": null, "resistivity_times_mean_free_path_1e-16_ohm_m2": null}, "ground_state": {"method": "r²SCAN", "program": "dft", "energy_above_hull_meV_per_atom": 31, "magnetic_order": "none"}, "notes_on_the_results": {"notes": ["BoltzTraP2 interpolated the bands from 1469 irreducible k-points. The sums over the Fermi surface are at 300 K, without spin–orbit coupling. The plasma frequency is Drude's, unscreened. All electrons are taken to have one mean free path λ, which isn't calculated. Correlations that make electrons heavier are left out. The figures below failed a check, so they are only a guide, and aren't given as values.", "The plasma frequency is 0.25 eV along b, 0.20 at 14° from [10−1] and 0.14 at 14° from [101], with a root mean square of 0.20. The root-mean-square velocity is 2.94 × 10⁵ m/s. On their own k-mesh, these sums have 0.007 states per eV and atom at the Fermi level.", "The resistivity times λ is 3300 × 10⁻¹⁶ Ω m² along b, 3500 at 4° from [10−1] and 7900 at 4° from [101], with a harmonic mean of 4200. A product of over 999 isn't given as a value, since it is only rough, and the k-mesh's noise can make it far too low.", "With under 0.02 states per eV and atom at the Fermi level the sums are unsure, since the k-meshes may miss or misjudge such small pockets of carriers. The valence and conduction bands overlap by next to nothing, if at all, so the number of carriers depends strongly on the temperature.", "A plasma frequency under 0.2 eV may be mostly the k-mesh's noise.", "The remaining notes are on the crystal's structure and ground state.", "The ground state's bands, in r²SCAN, touch or overlap only slightly, and that functional can close a real gap."]}, "run_times": {"this_property": ["r²SCAN single point with band energies, 7 runs (8 atoms, 150 k-points): from 20 s (bands at 75 k-points) to 73 s (bands at 1,469 k-points) on 16 vCPUs (Intel Xeon), summing to 4.2 min.", "BoltzTraP2, band interpolation and Boltzmann transport, 4 runs (8 atoms, 4 bands): from 2 s (75 irreducible k-points) to 8 s (1,469 irreducible k-points) on 4 vCPUs (AMD EPYC), summing to 15 s.", "Together these used 68 vCPU-minutes."]}}